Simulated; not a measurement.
{"formula": "Y2Ge2O7", "space_group": "Fd-3m", "property": "point defect", "of": {"defect": "Y vacancy"}, "method": {"name": "r²SCAN supercell at one k-point, searched from several starting structures in PBEsol, corrected for its size, and set against HSE06's band edges", "program": "VASP 6.6.1, with our DFT code for the band edges and the permittivity, and pydefect 0.10.1 for the correction", "known_error": "This sort of defect wasn't checked systematically, but donors' levels deeper than 0.1 eV were 0.4 eV from measured ones on average, and anion vacancies' 0.6 eV, and localised holes were up to 0.8 eV too deep; formation energies were 0.5 eV off for Schottky and Frenkel pairs, nearly all in halides, and a like calculation of neutral oxygen vacancies was 0.8 eV off."}, "notes": ["At a charge of −1 or above, the vacancy's holes can bond the anions around it in many ways. So further starting structures brought those anions together, or moved one towards the empty site. The most promising new structures, if any, were also relaxed in r²SCAN, and count where it finds them clearly lower. A still lower one isn't ruled out.", "The remaining notes are on the crystal's structure and ground state.", "The gap in r²SCAN is typically 20 to 30% too narrow, by our tests."], "caution": "Some of these results are doubtful; see the notes after them.", "values": {"host_band_gap_eV": 5.19, "stable_charges": null, "transition_levels": [{"charges": "+3/0", "above_valence_band_eV": null, "below_conduction_band_eV": null}, {"charges": "0/-1", "above_valence_band_eV": null, "below_conduction_band_eV": null}, {"charges": "-1/-2", "above_valence_band_eV": null, "below_conduction_band_eV": null}, {"charges": "-2/-3", "above_valence_band_eV": 1.75, "below_conduction_band_eV": 3.44, "kind": "hole localised at the defect"}], "formation_energy_with_fermi_level_at_valence_band_top_eV": {"+3": 3.6, "0": 6.03, "-1": null, "-2": 8.02, "-3": 9.76}, "formation_energy_with_fermi_level_in_mid_gap_eV": 1.98, "growth_for_these_energies": {"favours_the_defect": "most", "chemical_potentials_from_elements_at_0_K_eV": {"Y": -8.59}, "in_equilibrium_with": ["O₂ gas at 1000 K and 1 bar", "solid GeO₂ from the Materials Project"]}, "opposite_growth": {"chemical_potentials_from_elements_at_0_K_eV": {"Y": -5.22}, "in_equilibrium_with": ["elemental Ge", "solid Y₂GeO₅ from the Materials Project"], "adds_to_formation_energy_eV": 3.37}, "unpaired_electrons": {"+3": 0, "0": 1, "-1": 0, "-2": 1, "-3": 0}, "capture_of_a_carrier": {"charge_before": -2, "captures": "electron", "zero_phonon_line_eV": 3.44, "relaxation_energy_eV": 1.29, "mean_phonon_energy_meV": 57, "huang_rhys_factor": 22.5, "classical_barrier_to_nonradiative_capture_eV": 0.9, "emission_peak_if_radiative_eV": 2.16, "emission_width_at_300_K_eV": 0.71}}, "structure": {"origin_choice": 2, "cell": {"a": 9.915}, "sites": [["Y", "16c", 0, 0, 0], ["Ge", "16d", 0.5, 0.5, 0.5], ["O", "8a", 0.125, 0.125, 0.125], ["O", "48f", 0.4236, 0.125, 0.125]], "relaxed_in": "r²SCAN", "starting_structure": "a calculated one from the Materials Project"}, "ground_state": {"method": "r²SCAN", "program": "our DFT code", "energy_above_hull_meV_per_atom": 0, "magnetic_order": "none"}, "notes_on_the_results": {"notes": ["Charges from +3 to −3 were calculated, in a supercell of 88 atoms whose images lie 9.9 Å apart. There, at one mean-value k-point, away from Γ, VASP relaxed 33 defect structures with PBEsol, and then, with r²SCAN, the best at each charge that the defect held. A relaxation stops, often at its first step in the second functional, once it is predicted to gain under 4 meV more in the first or 8 meV in the second, and that gain is counted. One that runs out of steps may have up to 50 meV left. The size correction (after Kumagai and Oba) uses a static permittivity of 16.7.", "Aligned by the mean electrostatic potential, HSE06's valence-band top lies 0.81 eV below r²SCAN's, and its conduction-band bottom 0.31 eV above r²SCAN's, whose gap is 4.07 eV with the supercell's settings. Unless it is said below, a deep level stays put while those edges move, so its depth changes by that edge's shift.", "The charges' crossing (0/−3) lies 1.24 eV above the valence-band top. At the level (−2/−3) the hole is localised on a single O (one with 2 Ge and 1 Y neighbours). Its energy is taken from the orbital that it empties, in the distorted cell with that orbital filled, since r²SCAN would spread it out, and moves with the valence-band top from r²SCAN to HSE06.", "At a charge of −3, its 8 nearest O (at first 2.15 to 2.46 Å away) move by up to 0.2 Å outwards. At a charge of 0, with one unpaired electron and 62% of the atoms' spin on one O, one O atom nearby moves 1.5 Å towards the site, and then has 1 O at 1.38 Å. At a charge of +3, one O atom nearby moves 2.4 Å, into the empty site, and then has 2 O at 1.31 to 1.48 Å, while one other O atom moves 1.4 Å towards the site, and 4 atoms have between them formed 3 O–O bonds of 1.31 to 1.56 Å. At a charge of −2 the defect has the localised hole. 77% of its orbital is on one O. The O's 2 bonds to Ge, of 1.87 Å, lengthen by 0.09 Å, and its bond to Y, of 2.30 Å, lengthens by 0.23 Å.", "At a charge of −2 the defect can capture an electron from the conduction-band bottom, which frees 3.44 eV. The atoms then move, by 2.5 amu^½ Å in mass-weighted distance, and give 1.29 eV to phonons, so the emission peaks at 2.16 eV. Of that relaxation, 0.42 eV is the correction for the cell's size, mostly for the ions' polarisation beyond it. The motion and its forces are only those within the cell. By the forces that set off that motion, the phonons' mean energy is 57 meV, and so the Huang–Rhys factor is 22. That makes the band 0.64 eV wide at half its height in the cold, and 0.71 eV at 300 K. The two states' parabolas cross 0.90 eV up, which is the classical barrier to capture without light. Any error in HSE06's gap passes into these energies. Stiff modes rule the phonons' mean energy, so the Huang–Rhys factor is a lower bound. In our tests in GaN, this method's emission peaks were 0.15 to 0.9 eV too low.", "These further numbers aren't settled. A state at a charge of +1 isn't counted, since this method can't put a further, loosely held hole on the same footing as the trapped first one. If it is counted, then by r²SCAN's own states, at +3, +2, +1, 0, −1, −2 and −3, without the trapped one, (+3/+1) lies 0.72 eV above the valence-band top, and (+1/0) lies 0.99 eV above the valence-band top. With the Fermi level at (+3/0), the uncounted state at a charge of +1 lies 0.18 eV below the two that cross there. At (0/−2) an uncounted state lies about as low as the counted ones. That leaves the list of stable charges and the levels (+3/0) and (0/−2) unsettled.", "The closed shell at a charge of −1 came out unstable beside a stable open one, from whose structure it wasn't started. So a lower form or spin of it may have been missed, and its energy and levels aren't settled. With the Fermi level at the valence-band top, Ge on Y's site and a distant vacancy of Ge together seem to cost less, so there this vacancy may turn into such a pair. The charge +1 came out stable among r²SCAN's own states, so the level that skips it may be false. By this method a hole also traps itself in the perfect crystal, by 0.53 eV, so no more than the rest of its depth binds it to the defect.", "These numbers aren't settled, and are only for information. The charges that came out stable are +3, 0, −2 and −3. With the Fermi level at the valence-band top, the formation energy came out at 7.95 eV at a charge of −1. Counted from the valence-band top, the runs put the level (+3/0) at 0.81 eV and the level (0/−2) at 0.99 eV.", "O₂ is taken as no richer than at 1000 K and 1 bar, and all else is at 0 K. With the Fermi level less than 1.93 eV below the conduction-band bottom its energy is below zero, so it would form until it had pushed the Fermi level back.", "The size correction reaches 1.6 eV, so the energy at a charge of −3 is less sure. Its structure at a charge of −1 isn't described here, and may differ by bonds that are broken or made. Only the nearest neighbours are listed, so longer bonds may be left out. HSE06 often makes so wide a gap too narrow, by a few tenths of an eV or, in the widest, by over 2 eV, so levels may lie further from one edge or both than is given, and one just inside the true gap may be missed. The edges' error also passes into the formation energies of charged states, and of those with a shallow or localised carrier."]}, "run_times": {"this_property": ["Our DFT code, r²SCAN single point (22 atoms, 4×4×4 k-mesh): 6 s on 4 vCPUs (Intel Xeon 6975P-C).", "Our DFT code, HSE06 single point with band energies, 2 runs (22 atoms, 3×3×3 k-mesh, bands at 1 k-point): 18 to 24 s each on 16 vCPUs (AMD EPYC).", "Our DFT code, r²SCAN single point with band energies (22 atoms, 4×4×4 k-mesh, bands at 4 k-points): 7 s on 4 vCPUs (Intel Xeon 6975P-C).", "Our DFT code, r²SCAN DFPT Γ-point phonons, permittivity and Born charges with their ground state (22 atoms, 4×4×4 k-mesh, further k-points of its own for the field's response): 7.3 min on 4 vCPUs (AMD EPYC 7R43).", "pydefect, finite-size charge corrections, 44 runs: 2 to 8 s each on 4 vCPUs, summing to 2.2 min.", "Its runs, timed or not, include those on the perfect crystal, and any on an element, but not those behind its hull of competing phases."]}}